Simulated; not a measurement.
{"formula": "BaAuIn6", "space_group": "P4/mmm", "property": "plasma frequency and Fermi velocity", "method": {"name": "r²SCAN", "program": "The DFT code and BoltzTraP2 26.3.1", "known_error": "In our tests on 28 metals, its plasma frequencies missed the measured ones by 13% in the median and were mostly too high, most of all in the magnets Fe and FeSn, at 1.7 and 2.6 times the measured."}, "notes": ["BoltzTraP2 interpolated the bands from 4180 irreducible k-points. The sums over the Fermi surface are at 300 K, without spin–orbit coupling. The plasma frequency is Drude's, unscreened. All electrons are taken to have one mean free path λ, which isn't calculated. Correlations that make electrons heavier are left out."], "structure": {"cell": {"a": 4.954, "c": 8.973}, "sites": [["Ba", "1a", 0, 0, 0], ["Au", "1b", 0, 0, 0.5], ["In", "2h", 0.5, 0.5, 0.1554], ["In", "4i", 0, 0.5, 0.3326]], "relaxed_in": "r²SCAN", "starting_structure": "a calculated one from the Alexandria database"}, "values": {"plasma_frequency_eV": 4.8, "rms_fermi_velocity_1e5_m_per_s": 8.89, "resistivity_times_mean_free_path_1e-16_ohm_m2": 20.0, "lowest_plasma_frequency_eV": 3.45, "highest_plasma_frequency_eV": 5.34, "resistivity_times_mean_free_path_along_best_axis_1e-16_ohm_m2": 16.6, "resistivity_times_mean_free_path_along_worst_axis_1e-16_ohm_m2": 34.3}, "ground_state": {"method": "r²SCAN", "program": "dft", "energy_above_hull_meV_per_atom": 8, "magnetic_order": "none"}, "notes_on_the_results": {"notes": ["The plasma frequency is 5.34 eV in the ab plane and 3.45 along c, with a root mean square of 4.80. On their own k-mesh, these sums have 0.31 states per eV and atom at the Fermi level.", "The resistivity times λ is 16.6 × 10⁻¹⁶ Ω m² in the ab plane and 34.3 along c, with a harmonic mean of 20.0."]}, "run_times": {"this_property": ["r²SCAN single point with band energies, 2 runs (8 atoms, 192 k-points): 18 s (bands at 50 k-points) and 21 s (bands at 105 k-points) on 4 vCPUs (AMD EPYC).", "r²SCAN single point with band energies, 10 runs (8 atoms, 192 k-points): from 12 s (bands at 252 k-points) to 52 s (bands at 2,090 k-points) on 16 vCPUs (AMD EPYC), summing to 4.4 min.", "BoltzTraP2, band interpolation and Boltzmann transport, 5 runs (8 atoms, 4 bands): from 7 s (50 irreducible k-points) to 26 s (1,568 irreducible k-points) on 4 vCPUs (AMD EPYC), summing to 64 s.", "BoltzTraP2, band interpolation and Boltzmann transport (8 atoms, 4 bands, 4,180 irreducible k-points): 79 s on 32 vCPUs (Intel Xeon).", "Together these used 2.0 vCPU-hours."]}}